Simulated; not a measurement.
{"formula": "Eu2CuN2", "space_group": "I4/mmm", "property": "band gap", "method": {"name": "HSE06, without phonons or spin–orbit coupling", "program": "dft", "known_error": "In our tests HSE06 left no gap in two magnets that are measured to have one of about 1 eV or more."}, "notes": ["The calculation keeps the crystal's symmetry, so it could miss a gap that needs orbitals or charges to order, or atoms to pair.", "The remaining notes are on the crystal's structure and ground state.", "r²SCAN puts Eu's filled 4f levels too high, which narrows the gap of a compound of divalent Eu or closes it, and its volume can be 5% too small. It also binds trivalent Eu too weakly, by about 0.6 eV for each Eu atom beyond its usual error, in our test against measurement.", "r²SCAN can choose the wrong magnetic order in a metal."], "caution": "Some of these results are doubtful; see the notes after them.", "structure": {"cell": {"a": 3.637, "c": 12.185}, "sites": [["Eu", "4e", 0, 0, 0.3479], ["Cu", "2a", 0, 0, 0], ["N", "4e", 0, 0, 0.1522]], "relaxed_in": "r²SCAN", "starting_structure": "a calculated one from the Alexandria database"}, "values": {"band_gap_eV": 0.0}, "ground_state": {"method": "r²SCAN", "program": "dft", "energy_above_hull_meV_per_atom": 0, "band_gap_eV": 0.0, "magnetic_order": "ferromagnetic"}, "notes_on_the_results": {"notes": ["It isn't counted as a half-metal in HSE06: the minority spin has a gap of 1.07 eV, but the Fermi level lies at or beyond its upper edge.", "HSE06's state is the lower of two that were found with the d or f orbitals filled differently, by 64 meV per atom.", "The remaining notes are on the crystal's structure and ground state.", "Its Eu has a moment of about 6 μB, which marks it as trivalent, or nearly so. The real trivalent ion has no moment in its ground state, since its orbital moment, which is left out here, cancels its spin. r²SCAN also puts its one empty majority-spin 4f level at or just above the Fermi level, which closes any real gap or makes it far too narrow."]}, "run_times": {"this_property": ["HSE06 single point with band energies (5 atoms, 243 k-points, bands at 8 k-points, spin-polarised): 2.9 min on 16 vCPUs (Intel Xeon).", "PBEsol+U single point (5 atoms, 32 k-points, spin-polarised): 7 s on 4 vCPUs (Intel Xeon).", "PBEsol+U search for the lowest filling of the orbitals (5 atoms, 32 k-points, spin-polarised, light settings): 71 s on 4 vCPUs (Intel Xeon).", "PBEsol+U single point (5 atoms, 32 k-points, spin-polarised): 7 s on 4 vCPUs (Intel Xeon).", "HSE06 single point with band energies (5 atoms, 243 k-points, bands at 8 k-points, spin-polarised): 46 s on 16 vCPUs (Intel Xeon).", "Together these used 64 vCPU-minutes."]}}